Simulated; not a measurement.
{"formula": "SbF5", "space_group": "C2/c", "property": "relaxed structure and formation energy", "method": {"name": "r²SCAN+rVV10", "program": "dft", "known_error": "On crystals of molecules or chains in our tests, it missed measured formation enthalpies by 0.07 eV per atom and volumes by 3% on average; but in 131 F-rich crystals, r²SCAN+rVV10, mostly without a U, made every volume smaller than the measured one, by 6% on average. Its competing phases and elements may have used any of our builds. Put on one zero, their energies agreed within 0.13 meV per atom in nine of ten, but about one magnetic run in fifty ended in another state."}, "notes": ["The values with spin–orbit coupling rest on a further run, with no atom moved. All the others leave it out.", "The hull is built from a list of measured and predicted phases of these elements, in the same method. Most of those were relaxed by a learned potential and then loosely by DFT, which in a few left the potential's cell as it was.", "A label such as F1 counts that element's sites, in the structure's order.", "The formation energy is relative to rhombohedral Sb and F₂ molecules.", "The gap of a halide in r²SCAN+rVV10 is typically 25 to 35% too narrow, by our tests."], "caution": "Some of these results are doubtful; see the notes after them.", "structure": {"cell": {"a": 9.496, "b": 4.89, "c": 7.557, "beta": 113.87}, "sites": [["Sb", "4a", 0, 0, 0], ["F", "4e", 0, 0.1543, 0.25], ["F", "8f", 0.0925, 0.314, 0.959], ["F", "8f", 0.1924, 0.1523, 0.6382]], "relaxed_in": "r²SCAN+rVV10", "before_relaxation": {"source": "a calculated one from the Materials Project", "space_group": "C2/c", "cell": {"a": 9.093, "b": 6.34, "c": 8.005, "beta": 116.07}, "sites": [["Sb", "4a", 0, 0, 0], ["F", "4e", 0, 0.0852, 0.25], ["F", "8f", 0.0121, 0.2877, 0.9507], ["F", "8f", 0.2306, 0.016, 0.6178]]}}, "values": {"formation_energy_eV_per_atom": -2.434, "energy_above_hull_meV_per_atom": 0, "cohesive_energy_eV_per_atom": 3.64, "band_gap_eV": 4.79, "gap_is_direct": false, "least_direct_gap_eV": 4.92, "density_g_per_cm3": 4.49, "volume_Å3_per_atom": 13.37, "magnetic_order": "none", "formation_energy_with_spin_orbit_eV_per_atom": -2.427, "band_gap_with_spin_orbit_eV": 4.79, "least_direct_gap_with_spin_orbit_eV": 4.92, "dimensions_of_bonding": 1, "is_polar": false, "nearest_neighbours_Å": {"Sb–F": 1.85}, "neighbours": {"Sb": "6 F (2 at 1.85, 2 at 1.86 and 2 at 2.03 Å) [SbF₆ octahedron]", "F1": "2 Sb at 2.03 Å (136° apart)", "F2": "1 Sb at 1.86 Å", "F3": "1 Sb at 1.85 Å"}, "shortest_distances_of_other_pairs_Å": {"Sb–Sb": 3.78}, "lowest_mixture_of_other_formulas": [{"formula": "Sb7F29", "space_group": "P2_1/c", "share_of_atoms": 0.857, "formation_energy_eV_per_atom": -2.494, "structure_is_from": "the Materials Project"}, {"formula": "F2", "space_group": "Cmce", "share_of_atoms": 0.143, "formation_energy_eV_per_atom": -0.092, "structure_is_from": "the Materials Project"}], "energy_above_that_mixture_meV_per_atom": -284}, "notes_on_the_results": {"notes": ["DFT reaches this structure both by itself and after a learned potential has taken the relaxation's first steps. No distortion of lower symmetry was looked for, except any that an order of spins or orbitals brings, so the crystal may be unstable against one.", "The crystal's relaxation moved far from the starting structure.", "Through its 6 F, Sb shares corners with 2 Sb (Sb–F–Sb 136°).", "The strongest bonds, judged by their lengths, form chains, and the shortest contact between those is F–F at 2.77 Å.", "Another structure of this formula, one built by analogy with a form of BiF₅, in space group I4/m, lies 3 meV per atom below the crystal, which counts as a tie, and its volume is about 2% smaller.", "No moments survive from a start with parallel spins.", "The band gap is indirect, from the zone-boundary point k = (0.5, 0.5, 0) to Γ. The least direct gap lies at Γ. Here k is in the reciprocal axes of the conventional cell."]}, "run_times": {"relaxation_and_ground_state": ["The learned potential PET-MAD, first guess at the structure, which DFT may not use (12 atoms): 15 s on 4 vCPUs (AMD EPYC).", "r²SCAN+rVV10 single point, 3 runs (12 atoms): from 5 s (48 k-points) to 9 s (48 k-points, spin-polarised) on 4 vCPUs, summing to 20 s.", "r²SCAN+rVV10 relaxation, 2 runs (12 atoms): 5 s (60 k-points, 9 steps) and 8 s (36 k-points, 10 steps) on 16 vCPUs (AMD EPYC).", "r²SCAN+rVV10 relaxation, 2 runs (12 atoms): 6 s (48 k-points, 6 steps) and 11 s (240 k-points, 2 steps) on 4 vCPUs (AMD EPYC 9R45).", "r²SCAN+rVV10 single point with band energies, 2 runs (12 atoms, 60 k-points): 8 s (bands at 12 k-points) and 12 s (bands at 112 k-points) on 4 vCPUs (Intel Xeon 6975P-C).", "r²SCAN+rVV10+SOC single point with band energies (12 atoms, 48 k-points, bands at 12 k-points): 5 s on 16 vCPUs (AMD EPYC).", "Together these used 9.6 vCPU-minutes."]}}